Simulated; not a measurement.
{"formula": "FeTiO3", "space_group": "R-3c", "property": "random alloy", "of": {"alloy": "(Fe1-xTix)2O3", "x": 0.5}, "method": {"name": "r²SCAN+U (U = 2.5 eV on Fe and 1.4 eV on Ti) on a special quasirandom cell of 60 atoms, at 0 K and without the entropy of mixing; the gap is HSE06's without spin–orbit coupling, from that cell's highest filled level to its lowest empty one", "program": "The DFT code, and icet 4.0 for the arrangement", "known_error": "In our tests on 44 magnetic insulators of 3d metals, HSE06 missed the measured gap, mostly an edge of absorption, by 0.7 eV on average, and was usually too wide."}, "notes": ["The gap is that of one small arrangement, whose outermost levels may lie on a few atoms, so it can differ in a larger cell.", "HSE06 can hold up the moments of an open d shell, and open a false gap in a compound that is really a metal, or make a real gap far too wide.", "r²SCAN+U can choose the wrong magnetic order for an end member, or give one to a crystal that really has none.", "The distances are means over each shared site's 6 nearest atoms.", "The formation energy is relative to Fe's fitted energy, Ti's fitted energy and O₂'s fitted energy."], "caution": "Some of these results are doubtful; see the notes after them.", "values": {"band_gap_eV": 1.49, "mixing_energy_meV_per_atom": -120.2, "interaction_parameter_eV_per_shared_site": -1.202, "formation_energy_eV_per_atom": -2.544, "net_spin_moment_μB_per_atom": 0.0, "mean_sizes_of_spin_moments_in_atomic_spheres_μB": {"Fe": 3.37}, "density_g_per_cm3": 4.74, "volume_Å3_per_atom": 10.64, "volume_above_vegards_law_percent": 1.6, "mean_nearest_neighbour_distances_Å": {"Fe–O": 2.14, "Ti–O": 2.0}}, "structure": {"cell": {"a": 5.14, "c": 13.957}, "sites": [[{"Fe": 0.5, "Ti": 0.5}, "12c", 0, 0, 0.1455], ["O", "18e", 0.3072, 0, 0.25]], "relaxed_in": "r²SCAN+U", "starting_structure": "one between the relaxed Fe2O3 and Ti2O3, both begun in the structure of Fe2O3, which is a measured one from the Crystallography Open Database"}, "ground_state": {"method": "r²SCAN+U", "program": "dft", "energy_above_hull_meV_per_atom": 49}, "notes_on_the_results": {"notes": ["Those differ slightly, which adds to the error of any difference between the runs, and can by itself fail a check.", "Among measured and predicted phases the hull is of FeTiO3 (P-1), and lies 169 meV per atom below the end members in this structure, from which the mixing energy is taken.", "The cell's spins were started in the antiferromagnetic order that was found for Fe2O3, with its ions' orbitals filled as in the end members. No other start was tried, so a lower state may exist, and a real alloy's spins may be disordered. The mixing energy is taken from each end member's own lowest state, which for Ti2O3 is antiferromagnetic.", "A U can give moments to a compound with one d electron that really has none, as it does the metal SrVO₃, and VO₂, whose ions really pair. An end member here has similarly small moments, so the alloy's values may share that doubt.", "The structure is the supercell's average, in Fe2O3's symmetry, and the atoms lie up to 0.25 Å from its sites. A learned potential took the relaxation's first steps, and DFT finished it.", "The crystal lies 49 meV per atom above another structure of this formula, one from the Materials Project in space group P-1. That structure has a formation energy of −2.592 eV per atom and 10.6 Å³ per atom, and is listed with 10 atoms in its primitive cell. On its own mesh of k-points, that structure's gap is 1.8 eV in r²SCAN+U (a full calculation may find another magnetic order, and a gap that differs by about 1 eV)."]}, "run_times": {"this_property": ["r²SCAN+U single point, 18 runs: from 4 s (10 atoms, 108 k-points, spin-polarised, light settings) to 15 s (10 atoms, 432 k-points, spin-polarised) on 4 vCPUs, summing to 2.4 min.", "r²SCAN+U relaxation (10 atoms, 108 k-points, spin-polarised, 5 steps): 8 s on 4 vCPUs (Intel Xeon 6975P-C).", "r²SCAN+U relaxation (10 atoms, 108 k-points, spin-polarised, 6 steps): 4 s on 16 vCPUs (AMD EPYC 9R45).", "r²SCAN+U single point with band energies, 3 runs (10 atoms, 432 k-points, spin-polarised): from 12 s (bands at 61 k-points) to 25 s (bands at 94 k-points) on 4 vCPUs, summing to 59 s.", "The learned potential PET-MAD, first guess at the structure, which DFT may not use (10 atoms): 12 s on 4 vCPUs (AMD EPYC).", "r²SCAN+U single point, 10 runs (10 atoms, spin-polarised): from 9 s to 63 s (both of those: 108 k-points) on 4 vCPUs (AMD EPYC), summing to 3.7 min.", "r²SCAN+U single point, 2 runs (20 atoms, 200 k-points, spin-polarised, light settings): 18 to 50 s each on 16 vCPUs (AMD EPYC).", "r²SCAN+U search for the lowest filling of the orbitals, 9 runs (spin-polarised, light settings): from 16 s (20 atoms, 12 k-points) to 5.1 min (10 atoms, 3×3×3 k-mesh) on 4 vCPUs (AMD EPYC), summing to 16 min.", "r²SCAN+U single point, 41 runs: from 6 s (10 atoms, 6×6×6 k-mesh, light settings) to 3.4 min (10 atoms, 6×6×6 k-mesh, spin-polarised, light settings) on 4 vCPUs (AMD EPYC), summing to 21 min.", "r²SCAN+U single point, 37 runs (spin-polarised): from 6 s (10 atoms, 8×8×8 k-mesh) to 7.4 min (60 atoms, 4×4×4 k-mesh) on 16 vCPUs, summing to 19 min.", "r²SCAN+U relaxation, 34 runs: from 7 s (10 atoms, 108 k-points, spin-polarised, 2 steps) to 6.8 min (60 atoms, 3×3×3 k-mesh, spin-polarised, 6 steps) on 16 vCPUs, summing to 21 min.", "r²SCAN+U relaxation (10 atoms, 50 k-points, spin-polarised, 11 steps): 40 s on 4 vCPUs (AMD EPYC).", "r²SCAN+U single point with band energies, 6 runs (spin-polarised): from 23 s (20 atoms, 192 k-points, bands at 16 k-points) to 10 min (60 atoms, 4×4×4 k-mesh, bands at 96 k-points) on 16 vCPUs (AMD EPYC), summing to 28 min.", "The learned potential PET-OMat, relaxations of the shaken end members, with the choice of their supercell (60 atoms): 18 s on 4 vCPUs (AMD EPYC).", "icet and the learned potential PET-OMat, search for a special quasirandom structure, and its relaxation to start DFT from (60 atoms): 43 s on 4 vCPUs (AMD EPYC).", "HSE06 single point with band energies, 2 runs (60 atoms, 12 k-points, bands at 2 k-points, spin-polarised): 3.4 to 3.7 min each on 32 vCPUs (Intel Xeon).", "PBEsol+U single point, 2 runs (60 atoms, 8 k-points, spin-polarised): 24 to 33 s each on 16 vCPUs (AMD EPYC).", "PBEsol+U search for the lowest filling of the orbitals (60 atoms, 8 k-points, spin-polarised, light settings): 5.5 min on 16 vCPUs (AMD EPYC).", "Together these used 27 vCPU-hours.", "Its runs, timed or not, include those on its pure end members."]}}